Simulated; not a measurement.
{"formula": "LaMgSi", "space_group": "I4/mmm", "property": "plasma frequency and Fermi velocity", "method": {"name": "r²SCAN", "program": "The DFT code and BoltzTraP2 26.3.1", "known_error": "In our tests on 28 metals, its plasma frequencies missed the measured ones by 13% in the median and were mostly too high, most of all in the magnets Fe and FeSn, at 1.7 and 2.6 times the measured."}, "notes": ["BoltzTraP2 interpolated the bands from 161 irreducible k-points. The sums over the Fermi surface are at 300 K, without spin–orbit coupling. The plasma frequency is Drude's, unscreened. All electrons are taken to have one mean free path λ, which isn't calculated. Correlations that make electrons heavier are left out."], "values": {"plasma_frequency_eV": 1.9, "rms_fermi_velocity_1e5_m_per_s": 2.99, "resistivity_times_mean_free_path_1e-16_ohm_m2": 45.1, "lowest_plasma_frequency_eV": 1.8, "highest_plasma_frequency_eV": 1.95, "resistivity_times_mean_free_path_along_best_axis_1e-16_ohm_m2": 44.4, "resistivity_times_mean_free_path_along_worst_axis_1e-16_ohm_m2": 46.5}, "structure": {"cell": {"a": 4.326, "c": 15.969}, "sites": [["La", "4e", 0, 0, 0.1675], ["Mg", "4c", 0, 0.5, 0], ["Si", "4e", 0, 0, 0.3742]], "relaxed_in": "r²SCAN", "starting_structure": "a calculated one from the Alexandria database"}, "ground_state": {"method": "r²SCAN", "program": "dft", "energy_above_hull_meV_per_atom": 24, "magnetic_order": "none"}, "notes_on_the_results": {"notes": ["The plasma frequency is 1.95 eV in the ab plane and 1.80 along c, with a root mean square of 1.90. On their own k-mesh, these sums have 0.39 states per eV and atom at the Fermi level.", "The resistivity times λ is 44.4 × 10⁻¹⁶ Ω m² in the ab plane and 46.5 along c, with a harmonic mean of 45.1."]}, "run_times": {"this_property": ["r²SCAN single point with band energies, 2 runs (6 atoms, 400 k-points): 13 s (bands at 60 k-points) and 19 s (bands at 161 k-points) on 4 vCPUs (AMD EPYC).", "r²SCAN single point with band energies (6 atoms, 400 k-points, bands at 320 k-points): 9 s on 16 vCPUs (AMD EPYC).", "BoltzTraP2, band interpolation and Boltzmann transport, 2 runs (6 atoms): 3 s (5 bands, 161 irreducible k-points) and 4 s (4 bands, 60 irreducible k-points) on 4 vCPUs (AMD EPYC).", "Together these used 5.0 vCPU-minutes."]}}